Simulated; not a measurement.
{"formula": "ZrPd6Al", "space_group": "P4/mmm", "property": "plasma frequency and Fermi velocity", "method": {"name": "r²SCAN", "program": "The DFT code and BoltzTraP2 26.3.1", "known_error": "In our tests on 28 metals, its plasma frequencies missed the measured ones by 13% in the median and were mostly too high, most of all in the magnets Fe and FeSn, at 1.7 and 2.6 times the measured."}, "notes": ["BoltzTraP2 interpolated the bands from 1014 irreducible k-points. The sums over the Fermi surface are at 300 K, without spin–orbit coupling. The plasma frequency is Drude's, unscreened. All electrons are taken to have one mean free path λ, which isn't calculated. Correlations that make electrons heavier are left out."], "structure": {"cell": {"a": 3.963, "c": 7.77}, "sites": [["Zr", "1a", 0, 0, 0], ["Pd", "1c", 0.5, 0.5, 0], ["Pd", "1d", 0.5, 0.5, 0.5], ["Pd", "4i", 0, 0.5, 0.258], ["Al", "1b", 0, 0, 0.5]], "relaxed_in": "r²SCAN", "starting_structure": "a calculated one from the Alexandria database"}, "values": {"plasma_frequency_eV": 3.5, "rms_fermi_velocity_1e5_m_per_s": 4.9, "resistivity_times_mean_free_path_1e-16_ohm_m2": 23.6, "lowest_plasma_frequency_eV": 3.14, "highest_plasma_frequency_eV": 3.66, "resistivity_times_mean_free_path_along_best_axis_1e-16_ohm_m2": 22.8, "resistivity_times_mean_free_path_along_worst_axis_1e-16_ohm_m2": 25.5}, "ground_state": {"method": "r²SCAN", "program": "dft", "energy_above_hull_meV_per_atom": 0, "magnetic_order": "none"}, "notes_on_the_results": {"notes": ["The plasma frequency is 3.66 eV in the ab plane and 3.14 along c, with a root mean square of 3.50. On their own k-mesh, these sums have 0.30 states per eV and atom at the Fermi level.", "The resistivity times λ is 22.8 × 10⁻¹⁶ Ω m² in the ab plane and 25.5 along c, with a harmonic mean of 23.6."]}, "run_times": {"this_property": ["r²SCAN single point with band energies, 2 runs (8 atoms, 384 k-points): 17 s (bands at 72 k-points) and 17 s (bands at 168 k-points) on 4 vCPUs (AMD EPYC).", "r²SCAN single point with band energies, 5 runs (8 atoms, 384 k-points): from 9 s (bands at 405 k-points) to 19 s (bands at 1,014 k-points) on 16 vCPUs (AMD EPYC), summing to 65 s.", "BoltzTraP2, band interpolation and Boltzmann transport, 4 runs (8 atoms, 7 bands): from 7 s (72 irreducible k-points) to 15 s (1,014 irreducible k-points) on 4 vCPUs (AMD EPYC), summing to 41 s.", "Together these used 22 vCPU-minutes."]}}